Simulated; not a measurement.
{"formula": "CuAuGa2Te4", "space_group": "I-42m", "property": "optical response and colour of a metal", "method": {"name": "r²SCAN+rVV10", "program": "dft", "known_error": "In our tests on 21 metals, its reflectance near 633 nm missed the measured one by 4 percentage points in the median, but by 19 to 28 in copper, TiN and AuAl₂, and in an earlier test by 38 in VN."}, "notes": ["The spectrum is that of independent particles, without local fields or spin–orbit coupling. The free electrons' damping isn't calculated, but taken as 0.1 eV. The transitions between bands are smeared by 0.1 eV, and their lifetimes, which would smooth peaks and dips, are left out.", "A reflectance is a flat surface's at normal incidence, and the colour is that of its mirror reflection in daylight. They and ε are means over polarisations. The film is free-standing and has that mean ε, and the sunlight is AM1.5G. The sphere is far smaller than the wavelength, and a value for a range is a mean over photon energy. The dip is the lowest clear local minimum from 390 to 750 nm, and its place is only rough.", "The remaining notes are on the crystal's structure and ground state.", "r²SCAN+rVV10 puts Cu's and Ag's filled d levels too high, so such a compound's gap is typically 0.6 to 1.1 eV too narrow, and can close."], "caution": "Some of these results are doubtful; see the notes after them.", "structure": {"cell": {"a": 6.078, "c": 12.224}, "sites": [["Cu", "2a", 0, 0, 0], ["Au", "2b", 0, 0, 0.5], ["Ga", "4d", 0, 0.5, 0.25], ["Te", "8i", 0.2387, 0.2387, 0.1223]], "relaxed_in": "r²SCAN+rVV10", "starting_structure": "a calculated one from the Alexandria database"}, "values": {"unscreened_plasma_energy_of_free_electrons_eV": null, "polarisation_of_plasmon_and_onset": "none, as they are those of the mean ε", "lowest_plasmon_eV": null, "interband_onset_eV": null, "reflectance_percent": {"450 nm": 35, "550 nm": 32, "633 nm": 31, "650 nm": 31}, "permittivity_at_633_nm": {"ε1": 9.5, "ε2": 5.6}, "dip_in_reflectance": {"wavelength_nm": 630, "reflectance_percent": 31}, "interband_ε2": {"0.5 eV": 3.4, "0.75 eV": 3.8, "1 eV": 5.4, "1.25 eV": 7.7, "1.5 eV": 8.1, "2 eV": 5.5, "3 eV": 9.6, "5 eV": 10}, "colour_CIELAB": {"L*": 63, "a*": 1, "b*": -4, "C*": 4}, "sunlight_absorbed_by_an_opaque_piece_percent": 66, "daylight_through_a_10_nm_film_percent": 50, "width_of_hyperbolic_range_eV": 0.0, "absorption_of_a_small_sphere_in_water_um2_per_um3": {"400 to 700 nm": 6.9, "700 to 1350 nm": 3.6}, "mean_interband_ε2_from_800_to_2500_nm": 5.7}, "ground_state": {"method": "r²SCAN+rVV10", "program": "dft", "energy_above_hull_meV_per_atom": 35, "magnetic_order": "none"}, "notes_on_the_results": {"notes": ["In this method it is a semimetal, whose few free carriers depend on how the Fermi level is smeared. Their plasma energy comes out about 0.2 eV, which is too rough to count as a value, and the plasmon gets none either.", "Up to 8 eV, the mean ε₂ of the transitions between bands has local peaks of 8.1 at 1.5 eV and 13 at 3.9 eV. It is already over 1 at 0.3 eV, the lowest energy that is looked at, so no onset is given.", "At 633 nm, depending on the polarisation, it reflects 29% across c and 35% along c, a contrast of 5 points by the unrounded values.", "The absorption of a small sphere of it in water has no strong, clear peak between 0.5 and 5 eV, but rises to 47 μm² per μm³ by 5 eV. The sphere's plasmon needs ε₁ near −3.5 and a small ε₂.", "From 4.38 eV to 5.34 eV, ε₁ is negative for one polarisation and positive for another. But to count as hyperbolic it has to be larger in size than ε₂ in both, and no such range is 0.05 eV wide. Within that stretch it comes nearest at 4.52 eV, where ε is 2.7 + 13i across c and −2.6 + 12i along c."]}, "run_times": {"this_property": ["r²SCAN+rVV10 single point with independent-particle optics (8 atoms, 245 k-points, 127 bands, k·p interpolation between the k-points): 54 s on 4 vCPUs (AMD EPYC)."]}}